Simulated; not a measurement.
{"formula": "Cd3ZnSe4", "space_group": "P-43m", "property": "Bader charges", "method": {"name": "r²SCAN+rVV10, with Bader's analysis of the density", "program": "our DFT code", "known_error": "In our tests on over 100 crystals, our DFT code's and VASP's mean charges of an element differed by 0.01 e in the median, and by about 0.3 e at most, in perchlorates, where our DFT code's match a calculation with all the electrons."}, "notes": ["A Bader charge is not an oxidation state: in a salt it's usually smaller, and in an alloy it also counts how the atoms share the space.", "Our own script averages the atoms' charges, and gives any maximum of the density on a bond between two like atoms of a non-metal or metalloid to those atoms.", "The remaining notes are on the crystal's structure and ground state.", "The gap in r²SCAN+rVV10 is typically 20 to 30% too narrow, by our tests."], "structure": {"cell": {"a": 5.984}, "sites": [["Cd", "3c", 0, 0.5, 0.5], ["Zn", "1a", 0, 0, 0], ["Se", "4e", 0.2375, 0.2375, 0.2375]], "relaxed_in": "r²SCAN+rVV10", "starting_structure": "a calculated one from the Materials Project"}, "values": {"mean_charges_e": {"Cd": 0.81, "Zn": 0.84, "Se": -0.81}, "mean_basin_volumes_Å3": {"Cd": 22.0, "Zn": 15.0, "Se": 33.4}}, "ground_state": {"method": "r²SCAN+rVV10", "program": "our DFT code", "energy_above_hull_meV_per_atom": 9, "magnetic_order": "none"}, "run_times": {"this_property": ["Our DFT code, r²SCAN+rVV10 single point with Bader charges (8 atoms, 256 k-points): 8 s on 4 vCPUs (AMD EPYC)."]}}